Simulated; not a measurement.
{"formula": "K2RhF6", "space_group": "P-3m1", "property": "lattice thermal conductivity", "of": {"temperature_K": 600}, "method": {"name": "the phonons' Boltzmann equation with three-phonon, four-phonon and isotope scattering but none by spins, and wave-like tunnelling between branches, on forces from r²SCAN", "program": "The DFT code, phono3py 4.13 and FourPhonon 1.3, with our own scripts for the force constants", "known_error": "Our test against measurement left out runs that failed such a check."}, "notes": ["The crystal is taken as perfectly ordered, and any mixing of its elements on one kind of site, as in a solid solution, would usually lower the conductivity, and greatly if their masses differ widely.", "The forces are those of the antiferromagnetic state that was calculated, at 0 K. Heat that the spins carry is left out, and so is their scattering of phonons. That scattering would lower the lattice's part, above all where the spins are disordered. In our test at 300 K, MnF₂, MnO and MnTe, and NiO and Fe₂O₃ with a U, came out at 0.7 to 1.4 times their measured conductivities, but Cr₂O₃ at 3.4 times.", "Wavevectors q are in the reciprocal axes of the conventional cell.", "The remaining notes are on the crystal's structure and ground state.", "r²SCAN can choose the wrong magnetic order, or give one to a crystal that really has none."], "caution": "Some of these results are doubtful; see the notes after them.", "values": {"conductivity_W_per_m_K": null}, "structure": {"cell": {"a": 5.716, "c": 4.61}, "sites": [["K", "2d", "1/3", "2/3", 0.286], ["Rh", "1a", 0, 0, 0], ["F", "6i", 0.1618, 0.8382, 0.7707]], "relaxed_in": "r²SCAN", "starting_structure": "a calculated one from the Materials Project"}, "ground_state": {"method": "r²SCAN", "program": "dft", "energy_above_hull_meV_per_atom": 0, "magnetic_order": "antiferromagnetic"}, "notes_on_the_results": {"notes": ["The conductivity isn't settled, since the fitted force constants miss the harmonic forces by 5.7%, where the limit is 5%. That is a failure of the fit, which in a magnet or a metal can come of the electrons changing their state as the atoms move.", "The fitted force constants miss the cubic forces by 36.2%, where the limit is 25%. That is a failure of the fit, which in a magnet or a metal can come of the electrons changing their state as the atoms move. Its phonons' widths are on average 17.0% of their frequencies, counting none as over 100%, where we trust this perturbation theory only up to 8%. Without four-phonon scattering, whose calculated rates are unsure once they are so high, the mean width would be 8.3%. The solution itself came to 0.73 W/(m K), as a mean over directions. That and the figures below may be far off, and count as no values. In our tests, crystals that were too anharmonic mostly came out at 0.4 to 0.9 times their measured conductivities, but CuI at 4 times. The force constants were fitted to the forces in 52 randomly displaced supercells, with Born charges found by perturbation theory with PBEsol+U, on the crystal as relaxed in that, with a U of 3.5 eV on Rh.", "By direction, the solution came to 0.79 W/(m K) in the plane of a and b, and 0.62 along c.", "The heat capacity is 2.75 MJ/(m³ K). In displacements as large as classical thermal motion's, the cubic forces are 28% of the harmonic ones. The strongest bonds set that figure, which says little of a loosely held atom. Over all the modes, most of which carry little heat, the phonons' widths are on average 17.0% of their frequencies, and would be 8.3% without four-phonon scattering. Four-phonon collisions make 32% of the scattering of those that carry the heat.", "Half of the heat is carried by phonons below 57 cm⁻¹, and nine tenths below 384, in a spectrum that reaches 629 and whose widest gap runs from 462 to 538. Half is carried by free paths of over 2.0 nm, in modes that hold 1.8% of the heat capacity. Half is carried by phonons that are faster than 2.1 km/s, and half by those that live longer than 0.99 ps. These medians follow whichever modes still carry the heat, so more scattering can raise them.", "By frequency, in steps of 50 cm⁻¹ from zero, the shares of the heat are 39, 39, 4, 1, 5, 2, 0, 2 and 4%, with 4% above 450. By branch, counted from the lowest at each wavevector, the first 6 carry 17, 29, 29, 2, 1 and 1%, and the other 21 together 22%.", "These are the 8 modes with the largest shares of the heat on this mesh of 1,053 wavevectors, each with its number of equivalent wavevectors, its frequency, speed and lifetime, and their joint share: branch 3 at q = (1/9, 0, 0), ×6, 31 cm⁻¹, 4.1 km/s, 3.6 ps, 5.5%; branch 3 at q = (0, 1/9, 1/13), ×6, 37 cm⁻¹, 3.8 km/s, 2.7 ps, 2.9%; branch 2 at q = (1/9, 0, 0), ×6, 16 cm⁻¹, 2.2 km/s, 6.2 ps, 2.8%; branch 3 at q = (1/9, 1/9, 1/13), ×12, 54 cm⁻¹, 3.5 km/s, 1.7 ps, 2.5%; branch 3 at q = (1/9, 1/9, 0), ×6, 52 cm⁻¹, 3.6 km/s, 2.4 ps, 2.0%; branch 3 at q = (1/9, 0, 1/13), ×6, 33 cm⁻¹, 3.5 km/s, 1.8 ps, 1.6%; branch 3 at q = (2/9, 0, 0), ×6, 60 cm⁻¹, 3.6 km/s, 2.0 ps, 1.6%; branch 3 at q = (0, 0, 1/13), ×2, 20 cm⁻¹, 3.6 km/s, 4.0 ps, 1.2%. The modes nearest Γ also stand for the longer waves that the mesh misses, so their shares, and those of the lowest frequencies, depend on the mesh. The four-phonon rates are sampled at random, so the lifetime and share of a mode that is scattered mostly that way can be far off.", "It would be 37% higher without four-phonon scattering, the same with one isotope of each element, and the same by relaxation times. Tunnelling between modes gives 46% of it, or 0.34 W/(m K), which is left out of the shares of the heat above. Our own correction for the longest sound waves, which phono3py's mesh samples poorly, gives 5% of the conductivity. In grains of 100 nm, whose walls scatter every phonon, it is 0.71 W/(m K), or 97% as much. That includes 0.34 W/(m K) of tunnelling, which was calculated again with the walls' scattering added to the modes' widths. Of the heat in those grains, tunnelling aside, half is carried below 59 cm⁻¹ and nine tenths below 389, and the lowest three branches carry 73%. With tunnelling, the conductivity within such a grain is 0.77 W/(m K) along a, 0.77 along b and 0.61 along c. Tunnelling isn't calculated again for the mean values without four-phonon scattering and with one isotope of each element, but is held at 0.34 W/(m K).", "By the fitted force constants, the lowest optical mode at Γ is 74 cm⁻¹, moving the atoms mostly perpendicular to c, with 100% of its kinetic energy on F; and the lowest mode of the waves that double the cell, at M, is 46 cm⁻¹, moving the atoms mostly along c, with 50% of its kinetic energy on F and 46% on Rh. A mode can be low because its atoms are heavy, so these shares needn't show which atom is held most loosely.", "At 600 K its phonons are strongly damped. Heat then also shifts their frequencies, which is left out, and can change the value by a third or more.", "A separate calculation of its harmonic spectrum, by frozen waves, found no imaginary mode at its own wavevectors.", "The remaining notes are on the crystal's structure and ground state.", "Learned potentials relaxed some other structures of this formula and put them higher, and DFT didn't calculate them, so one may still be lower.", "Without a U, the gap in r²SCAN of a compound with moments on an open d shell can be several times too narrow.", "The ground state leaves out spin–orbit coupling, which is strong on Rh, and can change or remove the moments, and with them the order and any gap."]}, "run_times": {"this_property": ["Drawing of randomly displaced supercells: 2 s on 4 vCPUs (Intel Xeon).", "r²SCAN single point, 56 runs (spin-polarised): from 85 s (54 atoms, 3×3×3 k-mesh) to 11 min (90 atoms, 48 k-points) on 16 vCPUs (AMD EPYC), summing to 3.6 h.", "PBEsol+U single point, 5 runs (18 atoms, spin-polarised): from 6 s (36 k-points, light settings) to 18 s (196 k-points) on 4 vCPUs (AMD EPYC), summing to 51 s.", "PBEsol+U search for the lowest filling of the orbitals, 2 runs (18 atoms, 18 k-points, spin-polarised, light settings): 4 to 34 s each on 4 vCPUs (AMD EPYC).", "PBEsol+U relaxation (18 atoms, 48 k-points, spin-polarised, 6 steps): 17 s on 4 vCPUs (AMD EPYC).", "PBEsol+U single point with band energies, 3 runs (18 atoms, 196 k-points, spin-polarised): from 10 s (bands at 11 k-points) to 13 s (bands at 52 k-points) on 16 vCPUs (AMD EPYC), summing to 35 s.", "PBEsol+U DFPT permittivity and Born charges with their ground state (18 atoms, 144 k-points, further k-points of its own for the field's response, spin-polarised): 44 s on 16 vCPUs (AMD EPYC).", "phono3py and FourPhonon, phonon Boltzmann transport with three-phonon scattering and randomly sampled four-phonon processes, after a fit of force constants to given forces (9 atoms, 1,053 three-phonon q-points): 4.0 min on 16 vCPUs (AMD EPYC).", "Together these used 59 vCPU-hours."]}}